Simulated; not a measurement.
{"formula": "BaCu2O2", "space_group": "I4_1/amd", "property": "Seebeck coefficient against doping and temperature", "of": {"carriers": "electrons"}, "method": {"name": "Boltzmann equation at a constant relaxation time, on HSE06's bands with spin–orbit coupling, as our own script fitted them to its levels and r²SCAN's", "program": "The DFT code and BoltzTraP2 26.3.1", "known_error": "In our only tests with gaps over 1 eV in r²SCAN, on three oxides and TiCoSb, whose gaps reach 2.2 eV, it fell short of all 14 measured coefficients, typically by a third."}, "notes": ["BoltzTraP2 interpolated the bands from 83 k-points that symmetry leaves distinct, and misses further points near the edges by about 1 meV.", "Each mass is that of one parabolic band with as many electrons and the same conductivity or Seebeck coefficient.", "The values without an axis are for grains of all orientations side by side.", "While one sign of carrier conducts, the coefficient depends on how the relaxation time changes with energy, and not on its length. The second set of values has scattering in proportion to the density of states, which in doped crystals missed measurements by more, nearly always falling short, and sometimes had the wrong sign.", "The highest power factor is sought among the dopings of 10¹⁷ to 10²¹ per cm³ that give the coefficient the carriers' own sign, and leave the Fermi level within 0.5 eV of the gap.", "Doping only moves the Fermi level in the static crystal's bands, which is crude at 10²¹ per cm³. Phonon drag and polarons are left out, and whether the crystal can be so doped or so heated isn't calculated.", "The remaining notes are on the crystal's structure and ground state.", "r²SCAN puts Cu's and Ag's filled d levels too high, so such a compound's gap is typically 0.8 to 1.5 eV too narrow, and can close."], "caution": "Some of these results are doubtful; see the notes after them.", "values": {"net_doping_per_cm3": [1e+18, 1e+19, 1e+20, 1e+21], "seebeck_coefficient_microvolt_per_K": {"300 K": [-381, -192, -59, null], "600 K": [-471, -277, -109, null], "900 K": [-525, -329, -149, null]}, "seebeck_coefficient_with_scattering_by_density_of_states_microvolt_per_K": {"300 K": [-331, -151, -37, null], "600 K": [-422, -230, -75, null], "900 K": [-475, -280, -108, null]}, "seebeck_coefficient_by_axis_microvolt_per_K": {"a": {"300 K": [-380, -192, -59, null], "600 K": [-471, -276, -109, null], "900 K": [-525, -328, -148, null]}, "c": {"300 K": [-384, -194, -60, null], "600 K": [-474, -279, -111, null], "900 K": [-528, -332, -152, null]}}, "conductivity_over_relaxation_time_1e18_per_ohm_m_s": {"300 K": [0.073, 0.73, 6.9, null], "600 K": [0.071, 0.71, 6.8, null], "900 K": [0.069, 0.69, 6.7, null]}, "conductivity_over_relaxation_time_by_axis_1e18_per_ohm_m_s": {"a": {"300 K": [0.094, 0.93, 8.7, null], "600 K": [0.09, 0.9, 8.6, null], "900 K": [0.088, 0.87, 8.4, null]}, "c": {"300 K": [0.033, 0.33, 3.2, null], "600 K": [0.033, 0.33, 3.2, null], "900 K": [0.032, 0.32, 3.1, null]}}, "fermi_level_above_the_conduction_band_bottom_eV": {"300 K": [-0.05, 0.02, 0.18, null], "600 K": [-0.15, -0.03, 0.17, null], "900 K": [-0.28, -0.09, 0.15, null]}, "conductivity_mass_in_electron_masses": {"300 K": [0.38, 0.39, 0.41, null], "600 K": [0.4, 0.4, 0.41, null], "900 K": [0.41, 0.41, 0.42, null]}, "seebeck_mass_in_electron_masses": {"300 K": [0.42, 0.42, 0.43, null], "600 K": [0.42, 0.42, 0.43, null], "900 K": [0.43, 0.43, 0.43, null]}, "highest_power_factor_over_relaxation_time_1e10_W_per_m_K2_s": {"300 K": 2.9, "600 K": 8.2, "900 K": 15}, "doping_at_that_power_factor_per_cm3": {"300 K": 2e+19, "600 K": 7e+19, "900 K": 1e+20}, "seebeck_coefficient_at_that_power_factor_microvolt_per_K": {"300 K": -130, "600 K": -132, "900 K": -134}, "gap_of_these_bands_eV": 2.55}, "structure": {"origin_choice": 2, "cell": {"a": 5.729, "c": 10.034}, "sites": [["Ba", "4a", 0, 0.75, 0.125], ["Cu", "8d", 0, 0, 0.5], ["O", "8e", 0, 0.25, 0.1372]], "relaxed_in": "r²SCAN", "starting_structure": "a measured one from the Crystallography Open Database"}, "ground_state": {"method": "r²SCAN", "program": "dft", "energy_above_hull_meV_per_atom": 0, "magnetic_order": "none"}, "notes_on_the_results": {"notes": ["The bands are r²SCAN's, corrected by a fit to HSE06's own levels at 48 k-points. Near the edges the fit misses a point that is left out of it by about 13 meV, on average.", "The bands have a gap of 2.55 eV, against a gap of 1.54 eV in r²SCAN with spin–orbit coupling.", "Within 0.3 eV of their bottom, the conduction bands have minima at Γ (one valley). Near the valence band's top the fit misses one of HSE06's own levels by 29 meV.", "A null Seebeck coefficient at one doping is where the Fermi level would lie over 0.5 eV beyond the gap, which wasn't calculated."]}, "run_times": {"this_property": ["r²SCAN+SOC single point with band energies, 3 runs (10 atoms, 75 k-points): from 16 s (bands at 25 k-points) to 34 s (bands at 47 k-points) on 16 vCPUs (AMD EPYC), summing to 69 s.", "r²SCAN+SOC single point with band energies, 3 runs (10 atoms, 75 k-points): from 34 s (bands at 4 k-points) to 39 s (bands at 6 k-points) on 4 vCPUs (AMD EPYC), summing to 1.8 min.", "Gaussian-process model of a hybrid's correction to the bands, 4 runs: 1 to 2 s each on 4 vCPUs (AMD EPYC), summing to 6 s.", "HSE06+SOC single point with band energies, 3 runs (10 atoms, 3×3×3 k-mesh, light settings): from 3.6 min (bands at 12 k-points) to 6.1 min (bands at 18 k-points) on 16 vCPUs (AMD EPYC), summing to 14 min.", "BoltzTraP2, band interpolation and Boltzmann transport (10 atoms, 9 bands, 83 irreducible k-points): 5 s on 4 vCPUs (AMD EPYC).", "BoltzTraP2, band interpolation and search for valleys (10 atoms, 9 bands, 83 irreducible k-points): 3 s on 4 vCPUs (AMD EPYC).", "Together these used 4.0 vCPU-hours."]}}